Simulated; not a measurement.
{"formula": "CuBS2", "space_group": "I-42d", "property": "band gap's change with temperature", "method": {"name": "the non-adiabatic theory of Allen, Heine and Cardona, with r²SCAN's electrons and harmonic phonons from displaced atoms in a supercell, and a learned potential's thermal expansion", "program": "VASP 6.6.1, with our DFT code for the Born charges, the electronic permittivity and the expansion's effect on the gap; UPET 0.3.1 for the learned potentials; phonopy 4.13.0 to test the phonons; and our own scripts for the force constants, the longest polar waves, Fröhlich's estimate and the expansion", "known_error": "In our tests on tetrahedral group IV, III–V and II–VI semiconductors, 12 slopes near 300 K were typically 12% off measurement, mostly too gentle, and 15 zero-point shifts 40% off (most against the values in Miglio et al., arXiv:2011.12765), mostly too large in size, but other crystals may err far more: in LiH the method missed nearly all of the gap's measured fall from 0 to 300 K."}, "notes": ["Each shift, and each change of the cell, is from the static crystal, whose atoms are at rest. A band edge's shift is positive upward in energy. The edges' wave vectors are the ground state's, and a real or warm crystal may order its valleys otherwise. Excitons, spin–orbit coupling and the phonons' anharmonicity are left out.", "The thermal expansion is by the quasi-harmonic approximation to first order, in the learned potential PET-OMAD, on a structure that the potential relaxed and DFT didn't. Its strains are put on the cell that is given, and DFT gives their effect on the gap.", "Such potentials' expansions are typically 10 to 20% off measurement, and sometimes far more, and they often err on which axis expands more.", "The phonons were calculated in one supercell, of 128 atoms and with one wave vector for its electrons, and interpolated to a mesh of 20×20×20, with a correction for longer polar waves.", "The interpolation has the atoms' dipoles but not their quadrupoles, which overstates the piezoelectric coupling to sound, and can steepen the gap's fall by a few hundredths of a meV/K.", "The real gap of some compounds of Cu widens with warming. If this is such a crystal, even the slope's sign may be wrong. After our tests, and with our DFT code, this method gave PbTe +0.03 meV/K in all and −0.08 at a fixed lattice, against a measured +0.3 to +0.5 (quoted in arXiv:1809.02643).", "Fröhlich's binding, αħω, is what the field of the polar phonons alone would give a carrier at its band edge, and is only for comparison. Its mass is the square of the mean of √m over directions and over the edge's bands, a polar phonon's energy from the edge.", "The gap at 300 K is the ground state's gap plus the shift, so it has that gap's error.", "The remaining notes are on the crystal's structure and ground state.", "r²SCAN puts Cu's and Ag's filled d levels too high, so such a compound's gap is typically 0.6 to 1.1 eV too narrow, and can close."], "structure": {"cell": {"a": 4.988, "c": 9.041}, "sites": [["Cu", "4a", 0, 0, 0], ["B", "4b", 0, 0, 0.5], ["S", "8d", 0.303, 0.25, 0.125]], "relaxed_in": "r²SCAN", "starting_structure": "a calculated one from the Materials Project"}, "values": {"slope_at_300_K_meV_per_K": -0.23, "zero_point_shift_meV": -92, "shift_at_300_K_meV": -134, "change_from_0_to_300_K_meV": -42, "band_gap_at_300_K_in_r²SCAN_eV": 1.82, "by_vibrations_at_a_fixed_lattice": {"slope_at_300_K_meV_per_K": -0.14, "zero_point_shift_meV": -93, "shift_at_300_K_meV": -111}, "by_thermal_expansion": {"slope_at_300_K_meV_per_K": -0.09, "zero_point_shift_meV": 1, "shift_at_300_K_meV": -22}, "valence_edge_at_a_fixed_lattice": {"at": "Γ", "slope_at_300_K_meV_per_K": -0.05, "zero_point_shift_meV": 18, "shift_at_300_K_meV": 3}, "conduction_edge_at_a_fixed_lattice": {"at": "Γ", "slope_at_300_K_meV_per_K": -0.19, "zero_point_shift_meV": -75, "shift_at_300_K_meV": -108}, "frohlich_coupling": {"hole": 0.25, "electron": 0.18}, "frohlich_binding_meV": {"hole": 17, "electron": 12}, "frohlich_mass_m_e": {"hole": 0.9, "electron": 0.46}, "mean_electronic_permittivity": 7.8, "mean_static_permittivity": 9.1, "mean_polar_phonon_meV": 68, "mean_phonon_meV": 42, "rms_displacement_along_one_axis_pm": {"B": {"0 K": 5.7, "300 K": 7.5}, "S": {"0 K": 4.4, "300 K": 6.8}, "Cu": {"0 K": 4.7, "300 K": 9.4}}, "volume_change_in_a_learned_potential_percent": {"0 K": 0.8, "300 K": 1.1}, "axes_change_at_300_K_in_a_learned_potential_percent": {"a": 0.64, "c": -0.18}}, "measured": ["Measured: band gap 3.61 eV (powder, UV-Vis diffuse reflectance)."], "ground_state": {"method": "r²SCAN", "program": "our DFT code", "energy_above_hull_meV_per_atom": 0, "band_gap_eV": 1.95, "magnetic_order": "none"}, "notes_on_the_results": {"notes": ["A second learned potential, PET-MAD, gives its own expansion, likewise of a structure that it relaxed, which moves the gap by +9 meV at 0 K and +6 meV at 300 K, with a slope of −0.006 meV/K.", "Halving that mesh moves the shifts at 0 and 300 K by 1 and 0 meV, and the slope by 0.00 meV/K.", "In VASP's runs for the vibrations, the gap between the wave vectors of the ground state's edges is 1.97 eV before any shift."]}, "run_times": {"this_property": ["Our DFT code, r²SCAN single point, 8 runs (8 atoms): from 5 s (128 k-points) to 13 s (400 k-points) on 4 vCPUs, summing to 90 s.", "Our DFT code, r²SCAN DFPT permittivity and Born charges with their ground state (8 atoms, 128 k-points, 128-point k-mesh for the field's response in a reduced basis): 6.2 min on 4 vCPUs (Intel Xeon).", "The learned potential PET-OMAD, relaxation, and quasi-harmonic phonons in supercells (8-atom unit cell): 1.8 min on 4 vCPUs (Intel Xeon).", "Our DFT code, r²SCAN single point with band energies, 8 runs (8 atoms, 75 k-points): from 3 s (bands at 7 k-points) to 11 s (bands at 28 k-points) on 4 vCPUs, summing to 57 s.", "The learned potential PET-MAD, relaxation, and quasi-harmonic phonons in supercells (8-atom unit cell): 1.8 min on 4 vCPUs (Intel Xeon)."]}}